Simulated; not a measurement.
{"formula": "Tl3La2CeTe6", "space_group": "C2/m", "property": "orbital make-up of the electronic states", "method": {"name": "r²SCAN+rVV10, with Löwdin's projections of the states", "program": "our DFT code", "known_error": "In our tests on 61 crystals, our DFT code and VASP agreed within 0.05 eV on a centre and 1 point on a share nine times in ten, but another choice of orbitals often changes a share by 10 to 60% of itself, and typically moves a centre by 0.1 eV, or by 0.3 for an early metal's d and 0.7 for a metal's p."}, "notes": ["Our DFT code projects the states on free atoms' orbitals, made orthogonal by Löwdin's method, and our own script averages over energy, so counts and shares are approximate.", "A shell's centre is the mean energy of the middle 80% of its filled states, over all its element's atoms, and its marks are the means around their 10% and 90% points. Its count includes its share of the bonds, so a formally empty shell has one too.", "Energies are from the valence-band top, and states are counted down to −12 eV, or −17 for Tl 6s, Tl 6p, La 5d, Ce 5d, Te 5s and Te 5p. A shell may have gaps between its marks, so its centre is a mean and needn't be a level. Weight in a distant band can pull a mark far out, and the centre too.", "The shares of the highest filled and the lowest empty state are means over any states that are degenerate with them. Those within 0.3 eV can differ, since a flatter band nearby can outweigh that state.", "The rest of the states lies in shells that aren't named, such as most elements' outer s, or in no orbital, as between the atoms. Most metals' empty p shells aren't projected on, so their neighbours' counts and shares take in part of that weight.", "The d shells of La and Ce are wide enough to take in part of the neighbours' states, so their weight in the filled states can be too high.", "The f shell of La is empty in the free atom, so its count is mixed in from other states, and its weight in the filled states depends much on the projection.", "These states are calculated without spin–orbit coupling, which would split Ce 4f, Te 5p and Tl 6p.", "The remaining notes are on the crystal's structure and ground state.", "r²SCAN leaves the 4f electron of trivalent Ce at the Fermi level, which can make an insulator a metal. A partly filled 4f shell has several states in r²SCAN, and a calculation can end in one that is up to 0.1 eV per atom above the lowest.", "r²SCAN+rVV10 can choose the wrong magnetic order, or give one to a crystal that really has none."], "caution": "The crystal's structure or ground state is in some doubt; see the notes after the results.", "structure": {"cell": {"a": 8.001, "b": 13.857, "c": 8.468, "beta": 108.36}, "sites": [["Tl", "2a", 0, 0, 0], ["Tl", "4g", 0, 0.3327, 0], ["La", "4h", 0, 0.1665, 0.5], ["Ce", "2d", 0, 0.5, 0.5], ["Te", "4i", 0.2443, 0, 0.7254], ["Te", "8j", 0.2403, 0.3345, 0.7245]], "relaxed_in": "r²SCAN+rVV10", "starting_structure": "a calculated one from the Alexandria database"}, "values": {"filled_shells": {"Tl 6s": {"electrons_per_atom": 1.9, "centre_eV": -4.93, "lower_mark_eV": -5.8, "upper_mark_eV": -1.3}, "Tl 6p": {"electrons_per_atom": 1.0, "centre_eV": null, "lower_mark_eV": null, "upper_mark_eV": -1.7}, "La 5d": {"electrons_per_atom": 1.8, "centre_eV": null, "lower_mark_eV": null, "upper_mark_eV": -1.4}, "La 4f": {"electrons_per_atom": 0.2, "centre_eV": -1.53, "lower_mark_eV": -4.0, "upper_mark_eV": -0.8}, "Ce 5d": {"electrons_per_atom": 1.8, "centre_eV": null, "lower_mark_eV": null, "upper_mark_eV": -1.4}, "Ce 4f": {"electrons_per_atom": 1.2, "centre_eV": -0.12, "lower_mark_eV": -1.4, "upper_mark_eV": 0.0}, "Te 5s": {"electrons_per_atom": 1.7, "centre_eV": -10.6, "lower_mark_eV": -11.2, "upper_mark_eV": -9.7}, "Te 5p": {"electrons_per_atom": 4.5, "centre_eV": -2.11, "lower_mark_eV": -3.6, "upper_mark_eV": -1.2}}, "shares_within_0.3_eV_of_the_valence_band_top_percent": {"Ce 4f": 95, "Te 5p": 3, "Tl 6s": 1}, "shares_within_0.3_eV_of_the_conduction_band_bottom_percent": {"Ce 4f": 85, "La 5d": 7, "Te 5p": 3, "Tl 6p": 1, "Ce 5d": 1, "La 4f": 1, "the rest": 1}, "shares_of_the_highest_filled_state_percent": {"Te 5p": 65, "Tl 6s": 22, "La 4f": 8, "Ce 4f": 4, "Te 5s": 1, "the rest": 1}, "shares_of_the_lowest_empty_state_percent": {"Ce 4f": 87, "La 5d": 8, "Tl 6p": 2, "Te 5p": 1, "La 4f": 1, "the rest": 2}, "other_spins_edge_below_the_valence_band_top_eV": 0.01, "other_spins_edge_above_the_conduction_band_bottom_eV": 0.23, "top_and_bottom_have_opposite_spins": true}, "ground_state": {"method": "r²SCAN+rVV10", "program": "our DFT code", "energy_above_hull_meV_per_atom": 0, "magnetic_order": "ferromagnetic", "kind_of_order_is_decided_in_this_method": false}, "notes_on_the_results": {"notes": ["Part of Tl 6p lies far down, among the s bands, which pull its lower mark down to −10.6 eV, and can pull its centre too, which comes out at −3.81 eV, so neither is given as a value.", "Part of La 5d lies far down, among the s bands, which pull its lower mark down to −9.0 eV, and can pull its centre too, which comes out at −2.76 eV, so neither is given as a value.", "Part of Ce 5d lies far down, among the s bands, which pull its lower mark down to −9.1 eV, and can pull its centre too, which comes out at −2.75 eV, so neither is given as a value.", "The remaining notes are on the crystal's structure and ground state.", "The magnetic order is undecided, since the lowest states are too close to rank with confidence.", "The magnetic order is in doubt, since the runs that ranked the orders may have filled the orbitals differently.", "Beside the open 4f shell of trivalent Ce, the gap in r²SCAN+rVV10 usually opens at the 4f levels, and one of this size was typically a third of HSE06's in our tests."]}, "run_times": {"this_property": ["Our DFT code, r²SCAN+rVV10 single point with density of states (12 atoms, 48 k-points, 567-point k-mesh for the density of states, spin-polarised): 3.8 min on 16 vCPUs (AMD EPYC)."]}}